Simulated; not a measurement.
{"formula": "Cu3Cr8SnS16", "space_group": "R3m", "property": "surface energy and work function", "of": {"face": "(1 0 -1 1)", "terminations": ["S (out of 3 S), with S at 0.15 Å, Cu at 0.40 Å and 2 Cr at 0.82 Å beneath it as cut", "Cr, with 2 S (out of 3 S) at 0.77 Å and Cr at 1.47 Å beneath it as cut"]}, "method": {"name": "r²SCAN on a slab", "program": "dft", "known_error": "In our r²SCAN tests on four faces of Fe and Ni, work functions were 0.25 to 1.0 eV too low, and Fe's mean surface energy matched measurement; other magnets' are untested."}, "notes": ["The slab was started in the crystal's magnetic order, and no other was tried at the face.", "The surface stress is rough: in our test on one face of a metal, it went from 0.8 to 1.9 N/m with the mesh and the thickness.", "The moments are sizes, for each element's outermost atoms, however deep those lie. Each is within a sphere whose radius is about 0.4 of its atom's shortest bond, so a change in that bond at the face changes the value by that alone.", "The cut isn't flat, but goes round some atoms.", "The cut breaks 8.5 Cr–S (2.40 to 2.47 Å) and 4.9 Cu–S (2.28 to 2.31 Å) bonds per nm², for the two new faces together.", "The slab's two sides differ, so its energy and stress are their means, and any pair of numbers is in the order of the terminations.", "The slab is bare and stoichiometric. A learned potential (PET-OMat) chose its cut and starting positions, from which r²SCAN relaxed it, with its middle held. A reconstruction may have been missed, and no other thickness was tried.", "The values leave out spin–orbit coupling.", "The remaining notes are on the crystal's structure and ground state.", "Without a U, r²SCAN can turn an insulating sulfide or selenide with moments into a metal, as r²SCAN did GaV₄S₈ in our tests, though most such metals had no gap in HSE06 either.", "r²SCAN can give a metal moments that are too large, or that the real one lacks, and can choose the wrong order."], "caution": "The crystal's structure or ground state is in some doubt; see the notes after the results.", "values": {"mean_surface_energy_J_per_m2": 0.75, "work_function_eV": [5.7, 4.35], "mean_tensile_surface_stress_averaged_over_directions_N_per_m": 0.0, "outer_atoms_move_out_from_slab_middle_A": [{"S": 0.15}, {"Cr": -0.32}], "moment_within_spheres_of_topmost_atoms_μB": [{"Cr": 2.67}, {"Cr": 2.81}], "their_moment_within_spheres_in_the_crystal_μB": [{"Cr": 2.72}, {"Cr": 2.73}]}, "structure": {"cell": {"a": 7.069, "c": 34.46}, "sites": [["Cu", "3a", 0, 0, 0], ["Cu", "3a", 0, 0, 0.1247], ["Cu", "3a", 0, 0, 0.5008], ["Cr", "3a", 0, 0, 0.3168], ["Cr", "3a", 0, 0, 0.8108], ["Cr", "9b", 0.1618, 0.8382, 0.8926], ["Cr", "9b", 0.1627, 0.8373, 0.3982], ["Sn", "3a", 0, 0, 0.6256], ["S", "3a", 0, 0, 0.1909], ["S", "3a", 0, 0, 0.4349], ["S", "3a", 0, 0, 0.6955], ["S", "3a", 0, 0, 0.9323], ["S", "9b", 0.1481, 0.8519, 0.2682], ["S", "9b", 0.1572, 0.8428, 0.7697], ["S", "9b", 0.1772, 0.8228, 0.0233], ["S", "9b", 0.1774, 0.8226, 0.5208]], "relaxed_in": "r²SCAN", "starting_structure": "a guess, made by putting other elements into another crystal's structure, and relaxing or resizing it with learned potentials", "slab": {"atoms": 56, "thickness_A": 12.1, "surface_cell": {"a": 7.07, "b": 12.19, "gamma": 106.9}}}, "ground_state": {"method": "r²SCAN", "program": "dft", "energy_above_hull_meV_per_atom": 0, "magnetic_order": "ferromagnetic", "kind_of_order_is_decided_in_this_method": false}, "notes_on_the_results": {"notes": ["Another cut of this face gives 0.8 J/m², as the mean of its two sides.", "The remaining notes are on the crystal's structure and ground state.", "The magnetic order is undecided, since the lowest states are too close to rank with confidence."]}, "run_times": {"this_property": ["The learned potential PET-OMat, first guess at the structure, which DFT may not use (28 atoms): 8 s on 4 vCPUs (Intel Xeon).", "The learned potential PET-OMat, screening and relaxations of candidate slabs, 4 runs: from 79 s (at most 96 atoms, 1 face) to 6.5 min (at most 140 atoms, 5 faces) on 16 vCPUs (AMD EPYC), summing to 15 min.", "r²SCAN relaxation in a fixed cell, 6 runs (spin-polarised, cell with vacuum): from 44 s (28 atoms, 36 k-points, 4 steps) to 7.0 min (56 atoms, 18 k-points, 6 steps) on 16 vCPUs, summing to 28 min.", "r²SCAN single point, 11 runs (spin-polarised): from 37 s (28 atoms, 64 k-points, cell with vacuum) to 9.6 min (56 atoms, 240 k-points) on 16 vCPUs, summing to 61 min.", "Together these used 28 vCPU-hours.", "These runs were for 6 cuts of its faces together."]}}